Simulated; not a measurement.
{"formula": "CsKGa2Br8", "space_group": "R-3", "property": "refractive index and optical absorption", "method": {"name": "r²SCAN+rVV10 by independent particles, moved to HSE06's gap, without excitons, local fields, phonons or spin–orbit coupling", "program": "dft", "known_error": "In our tests on 54 crystals with direct gaps over 1.2 eV, it missed the refractive index measured below the gap by 3% on average, while Abbe numbers were about a quarter too high, and absorption near the edge was often only half the measured."}, "notes": ["The onsets rest on HSE06's gap, which is too narrow in such halides, and leave out excitons, which lower a real edge and so take back part of that error. In our tests on five, that gap lay from 1.5 eV under the measured edge of absorption to 0.3 above it.", "The remaining notes are on the crystal's structure and ground state.", "The gap of a halide in r²SCAN+rVV10 is typically 25 to 35% too narrow, by our tests."], "caution": "Some of these results are doubtful; see the notes after them.", "values": {"refractive_index_at_long_wavelengths": 1.76, "electronic_permittivity": 3.09, "refractive_index_at_589_nm": 1.79, "refractive_index_at_589_nm_by_polarisation": {"across c": 1.8, "along c": 1.79}, "birefringence_at_long_wavelengths": 0.007, "birefringence_at_589_nm": 0.009, "abbe_number": 32, "onset_of_direct_absorption_at_1_per_μm_eV": 4.97, "onset_above_band_gap_eV": 0.03, "onset_of_direct_absorption_at_10_per_μm_eV": 5.38, "direct_absorption_at_589_nm_per_μm": 0, "efficiency_of_an_ideal_solar_cell_0.5_μm_thick_by_direct_absorption_percent": 0.0}, "structure": {"cell": {"a": 6.998, "c": 29.658}, "sites": [["Cs", "3a", 0, 0, 0], ["K", "3b", 0, 0, 0.5], ["Ga", "6c", 0, 0, 0.2562], ["Br", "6c", 0, 0, 0.3349], ["Br", "18f", -0.0048, 0.3809, 0.4368]], "relaxed_in": "r²SCAN+rVV10", "starting_structure": "a calculated one from the Alexandria database"}, "ground_state": {"method": "r²SCAN+rVV10", "program": "dft", "energy_above_hull_meV_per_atom": 6, "magnetic_order": "none"}, "notes_on_the_results": {"notes": ["Every transition is moved up by 0.75 eV, which makes the least direct gap 4.94 eV, as in HSE06. That is also its band gap.", "The transition across r²SCAN+rVV10's least direct gap, at Γ, is allowed: its Kane energy 2|p|²/m is 2.30 eV, as a mean over polarisations (3.5 across c and 0.00 along c). That is summed over the 2 transitions within about 0.03 eV of the lowest.", "Some polarisation reaches 1 per μm at 4.95 eV, and at 5.12 eV all of them do, a spread of 0.16 eV. By axis, it is first reached at 4.95 eV across c and 5.12 eV along c.", "Up to 12 eV, the mean ε₂, smoothed by 0.1 eV, has peaks of 2.2 at 5.7 eV, 6.3 at 7.7 eV and 4.3 at 9.7 eV.", "Spin–orbit coupling, which is left out, narrows the least direct gap by 0.16 eV, and may move the onsets by as much."]}, "run_times": {"this_property": ["HSE06 single point with band energies (12 atoms, 16 k-points, bands at 2 k-points): 13 s on 16 vCPUs (AMD EPYC).", "r²SCAN+rVV10 single point with independent-particle optics (12 atoms, 49 k-points, 122 bands, k·p interpolation between the k-points): 43 s on 4 vCPUs (AMD EPYC).", "r²SCAN+rVV10 single point with independent-particle optics (12 atoms, 49 k-points, 1 k-point for the optics, 34 empty bands): 23 s on 4 vCPUs (AMD EPYC).", "Together these used 7.9 vCPU-minutes."]}}